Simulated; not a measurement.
{"formula": "Ca3Ru2Ge4", "space_group": "C2/m", "property": "relaxed structure and formation energy", "method": {"name": "r²SCAN", "program": "dft", "known_error": "On alloys and other crystals with few anions or none in our tests, it missed measured formation enthalpies by 0.05 eV per atom and volumes by 1.5% on average. Its competing phases and elements may have used any of our builds. Put on one zero, their energies agreed within 0.13 meV per atom in nine of ten, but about one magnetic run in fifty ended in another state."}, "notes": ["A learned potential took the relaxation's first steps, and DFT finished it. No distortion of lower symmetry was looked for, except any that an order of spins or orbitals brings, so the crystal may be unstable against one.", "The hull is built from a list of measured and predicted phases of these elements, in the same method. Most of those were relaxed by a learned potential and then loosely by DFT, which in a few left the potential's cell as it was.", "In our tests the cohesive energies of 22 transition metals missed by 0.4 eV per atom on average, and a compound carries its elements' errors in proportion.", "The states at the Fermi level are averaged over about 0.1 eV.", "A label such as Ca1 counts that element's sites, in the structure's order.", "The formation energy is relative to fcc Ca, hcp Ru and diamond Ge.", "Our list of phases has no other structure of this formula, so none was compared."], "structure": {"cell": {"a": 11.116, "b": 4.261, "c": 8.256, "beta": 107.56}, "sites": [["Ca", "2a", 0, 0, 0], ["Ca", "4i", 0.3853, 0, 0.3068], ["Ru", "4i", 0.3111, 0, 0.6422], ["Ge", "4i", 0.1081, 0, 0.4105], ["Ge", "4i", 0.2839, 0, 0.9216]], "relaxed_in": "r²SCAN", "before_relaxation": {"source": "a calculated one, made by putting other elements into a structure from the Materials Project or the Crystallography Open Database and relaxing it with the learned potential PET-OMat", "space_group": "C2/m", "cell": {"a": 11.12, "b": 4.324, "c": 8.303, "beta": 107.51}, "sites": [["Ca", "2a", 0, 0, 0], ["Ca", "4i", 0.3857, 0, 0.3047], ["Ru", "4i", 0.3091, 0, 0.6394], ["Ge", "4i", 0.1064, 0, 0.406], ["Ge", "4i", 0.2851, 0, 0.9203]]}}, "values": {"formation_energy_eV_per_atom": -0.598, "energy_above_hull_meV_per_atom": 49, "cohesive_energy_eV_per_atom": 4.42, "band_gap_eV": 0.0, "states_at_fermi_level_per_eV_per_atom": 0.43, "unenhanced_sommerfeld_coefficient_mJ_per_K2_per_mol_of_atoms": 1.01, "density_g_per_cm3": 5.46, "volume_Å3_per_atom": 20.71, "magnetic_order": "none", "dimensions_of_bonding": 3, "is_polar": false, "nearest_neighbours_Å": {"Ru–Ge": 2.4, "Ca–Ge": 3.04}, "neighbours": {"Ca1": "8 Ge (4 at 3.13, 2 at 3.24 and 2 at 3.41 Å), 4 Ru at 3.73 Å and 4 Ca at 3.81 Å", "Ca2": "8 Ge at 3.04 to 3.44 Å, 4 Ru (1 at 3.12, 2 at 3.17 and 1 at 3.27 Å) and 3 Ca (1 at 3.43 and 2 at 3.81 Å)", "Ru": "4 Ge (2 at 2.40, 1 at 2.42 and 1 at 2.48 Å), 4 Ca (1 at 3.12, 2 at 3.17 and 1 at 3.27 Å) and 2 Ru at 3.16 Å", "Ge1": "3 Ru (2 at 2.40 and 1 at 2.48 Å), 6 Ca at 3.14 to 3.44 Å and 1 Ge at 3.18 Å", "Ge2": "1 Ru at 2.42 Å, 2 Ge at 2.72 Å and 6 Ca at 3.04 to 3.41 Å"}, "lowest_mixture_of_other_formulas": [{"formula": "CaRu2Ge2", "space_group": "I4/mmm", "share_of_atoms": 0.556, "formation_energy_eV_per_atom": -0.56, "structure_is_from": "the Materials Project"}, {"formula": "CaGe", "space_group": "Cmcm", "share_of_atoms": 0.444, "formation_energy_eV_per_atom": -0.757, "structure_is_from": "the Materials Project"}], "energy_above_that_mixture_meV_per_atom": 49}, "notes_on_the_results": {"notes": ["No lower state came from starting with parallel or opposed spins."]}, "run_times": {"relaxation_and_ground_state": ["The learned potential PET-MAD, first guess at the structure, which DFT may not use (9 atoms): 15 s on 4 vCPUs (AMD EPYC).", "r²SCAN single point, 5 runs (9 atoms): from 7 s (60 k-points, spin-polarised) to 14 s (240 k-points, light settings) on 4 vCPUs (AMD EPYC), summing to 60 s.", "r²SCAN single point, 8 runs: from 8 s (9 atoms, 192 k-points, spin-polarised, light settings) to 19 s (18 atoms, 120 k-points, spin-polarised, light settings) on 16 vCPUs (AMD EPYC), summing to 1.8 min.", "r²SCAN relaxation (9 atoms, 240 k-points, 7 steps): 17 s on 16 vCPUs (AMD EPYC).", "r²SCAN single point with band energies (9 atoms, 240 k-points, bands at 369 k-points): 14 s on 16 vCPUs (AMD EPYC).", "Together these used 42 vCPU-minutes."]}}